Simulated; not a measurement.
{"series": "CO2* → CO* + O* on Ru(0001)", "what_changes": "the layer that covers the face", "about": "These values are gathered from the members' own records, and the series may have further members that aren't given here. A pair of members is compared in the methods that have both. The methods disagree on it if two put it in opposite orders, each by more than any stated margin, and it's otherwise too close to tell if one is within that margin. Signs are counted likewise. A percentage is null where the mean size is within the margin. Agreement between methods doesn't show that they're right.", "quantities": [{"quantity": "the top above the free molecule, in eV", "methods_and_checks": ["Plane-wave PAW DFT. rev-vdW-DF2 made the structures and vibrations, from starts that learned potentials proposed, and r²SCAN+rVV10, optB88-vdW and RPBE are single points on those structures. optB88-vdW is close kin to rev-vdW-DF2, so their agreement shows little. RPBE has no dispersion, so it binds large fragments too weakly, to the slab and to each other. A star marks what is adsorbed. Energies are electronic, with no zero-point energy unless they say so. PET-MAD ran with D3 dispersion. A covered cell keeps its whole layer, and no barrier to getting through that is counted. Against 15 barriers of small molecules on Ru, Rh, Ir and NiAl, derived from measurements (three are those of functionals that match molecular beams, one of them RPBE), the mean absolute error was 0.41 eV (46% of the mean size) in rev-vdW-DF2, 0.50 (55%) in r²SCAN+rVV10, 0.35 (39%) in optB88-vdW and 0.16 (18%) in RPBE. On average rev-vdW-DF2 put the 7 from the gas 0.56 eV (77%) too low, the 5 splittings on the surface 0.29 eV (31%) too low and the 3 recombinations 0.28 eV (22%) too high. In rev-vdW-DF2, 29 differences between them of over 0.2 eV (0.87 on average) were 58% off, and 86% had the right sign. So rev-vdW-DF2 missed our pass mark (0.2 eV and 25%, with differences under 50% off and 85% right in sign). RPBE met it. Trends between faces are barely tested. No measured case had a halogen, a precursor or a large ligand, or was on Mo or a silicide. That check is of clean faces. Among spectators only two values were checked, water's binding among O on Ru and CO's barrier to burning among O on Rh (with 0.44 of a layer, against the measured 0.5), and the mean absolute error was 0.18 eV (20% of the mean size) in rev-vdW-DF2, 0.33 (37%) in r²SCAN+rVV10, 0.18 (21%) in optB88-vdW and 0.27 (30%) in RPBE. These are too few for a pass."], "members": [{"member": "none", "rev-vdW-DF2": -0.22, "r²SCAN+rVV10": -0.34, "optB88-vdW": -0.23, "RPBE": 0.55}, {"member": "CO*, 6 in the cell, or 5.9 a nm²", "note": "Its own record lists doubts.", "rev-vdW-DF2": -0.09, "r²SCAN+rVV10": -0.2, "optB88-vdW": -0.09, "RPBE": 0.9}, {"member": "O*, 6 in the cell, or 5.9 a nm²", "note": "Its own record lists doubts.", "rev-vdW-DF2": 0.48, "r²SCAN+rVV10": 0.39, "optB88-vdW": 0.48, "RPBE": 1.35}, {"member": "CO*, 10 in the cell, or 9.8 a nm²", "note": "Its own record lists doubts.", "rev-vdW-DF2": 0.24, "r²SCAN+rVV10": 0.16, "optB88-vdW": 0.24, "RPBE": 1.49}, {"member": "O*, 10 in the cell, or 9.8 a nm²", "rev-vdW-DF2": 0.6, "r²SCAN+rVV10": 0.52, "optB88-vdW": 0.61, "RPBE": 1.49}, {"member": "O*, 12 in the cell, or 11.8 a nm²", "rev-vdW-DF2": 1.15, "r²SCAN+rVV10": 1.01, "optB88-vdW": 1.15, "RPBE": 2.06}], "agreement": {"margin": 0.05, "all methods but RPBE": {"on_each_member's_sign": {"agree": 6, "disagree": 0}, "on_each_pair's_order": {"agree": 15, "disagree": 0}}, "all methods": {"on_each_member's_sign": {"agree": 4, "disagree": 2}, "on_each_pair's_order": {"agree": 13, "disagree": 1, "too_close_to_tell": 1}}, "r²SCAN+rVV10 against rev-vdW-DF2": {"on_each_member's_sign": {"agree": 6, "disagree": 0}, "on_each_pair's_order": {"agree": 15, "disagree": 0}, "mean_difference": -0.103, "mean_absolute_difference_as_percent_of_the_mean_size": 22.3, "mean_absolute_difference_in_changes_between_members_as_percent_of_their_mean_size": 4.8}, "optB88-vdW against rev-vdW-DF2": {"on_each_member's_sign": {"agree": 6, "disagree": 0}, "on_each_pair's_order": {"agree": 15, "disagree": 0}, "mean_difference": 0.0, "mean_absolute_difference_as_percent_of_the_mean_size": 0.7, "mean_absolute_difference_in_changes_between_members_as_percent_of_their_mean_size": 1.1}, "RPBE against rev-vdW-DF2": {"on_each_member's_sign": {"agree": 4, "disagree": 2}, "on_each_pair's_order": {"agree": 13, "disagree": 1, "too_close_to_tell": 1}, "mean_difference": 0.947, "mean_absolute_difference_as_percent_of_the_mean_size": 204.3, "mean_absolute_difference_in_changes_between_members_as_percent_of_their_mean_size": 30.3}}}]}